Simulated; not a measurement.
{"formula": "Rb2NpSnSe4", "space_group": "P2/m", "property": "band gap", "method": {"name": "HSE06, without phonons or spin–orbit coupling", "program": "dft", "known_error": "We have no test on such magnets, and in our tests on four magnetic dioxides of actinides HSE06 missed the measured gap by 0.3 eV on average."}, "notes": ["Whether the gap is direct is judged in the zone of the magnetic cell, which is twice as large as the crystal's primitive cell and folds its bands.", "Spin–orbit coupling, which is left out, splits a partly filled f shell, and may change this gap markedly.", "The remaining notes are on the crystal's structure and ground state.", "A partly filled 5f shell has several states in r²SCAN, and a calculation can end in one that is up to 0.1 eV per atom above the lowest, with another gap and another ranking of the magnetic orders.", "The ground state's moments on neptunium are the spins alone, without the orbital moments that spin–orbit coupling brings. The real moments on neptunium, and their order, may be quite different, or they may vanish.", "r²SCAN puts the filled 5f levels of neptunium too high and the empty ones too low, so the real gap may be much wider than r²SCAN's.", "r²SCAN+rVV10 can choose the wrong magnetic order, or give one to a crystal that really has none."], "values": {"band_gap_eV": 1.04, "gap_type": "direct", "least_direct_gap_eV": 1.04, "band_gap_with_spin_orbit_eV": null}, "structure": {"cell": {"a": 7.55, "b": 4.288, "c": 8.127, "beta": 107.08}, "sites": [["Rb", "1a", 0, 0, 0], ["Rb", "1e", 0.5, 0.5, 0], ["Np", "1f", 0, 0.5, 0.5], ["Sn", "1g", 0.5, 0, 0.5], ["Se", "2m", 0.2209, 0, 0.6959], ["Se", "2n", 0.2488, 0.5, 0.3031]], "relaxed_in": "r²SCAN+rVV10", "starting_structure": "a calculated one from the Alexandria database"}, "ground_state": {"method": "r²SCAN+rVV10", "program": "dft", "energy_above_hull_meV_per_atom": 23, "band_gap_eV": 0.46, "band_gap_with_spin_orbit_eV": 0.44, "magnetic_order": "antiferromagnetic"}, "notes_on_the_results": {"notes": ["HSE06 with spin–orbit coupling isn't set up here for magnets. The change that the coupling makes in r²SCAN+rVV10 would leave a gap of 1.02 eV, but what it does to this partly filled shell there needn't hold in HSE06."]}, "run_times": {"this_property": ["HSE06 single point with band energies (16 atoms, 18 k-points, bands at 7 k-points, spin-polarised): 23 min on 16 vCPUs (Intel Xeon).", "HSE06 single point with band energies (16 atoms, 18 k-points, bands at 7 k-points, spin-polarised): 21 min on 32 vCPUs (Intel Xeon).", "PBEsol+U single point, with its SCF unconverged (16 atoms, 6 k-points, spin-polarised): 1.8 min on 4 vCPUs (Intel Xeon).", "PBEsol+U single point, 2 runs (16 atoms, 6 k-points, spin-polarised): 21 s to 5.2 min each on 4 vCPUs (Intel Xeon).", "PBEsol+U search for the lowest filling of the orbitals (16 atoms, 6 k-points, spin-polarised, light settings): 3.9 min on 4 vCPUs (Intel Xeon).", "Together these used 18 vCPU-hours."]}}